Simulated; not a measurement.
{"formula": "AgTe2Se", "space_group": "R3m", "property": "electric field gradients and quadrupole couplings", "method": {"name": "r²SCAN+rVV10", "program": "dft", "known_error": "In our tests on 74 crystals, 83 quadrupole couplings of various elements lay typically 10% from the measured ones, and within 25% four times in five, though small ones can be far off."}, "notes": ["The gradients are for atoms at rest. Vzz is the tensor's principal value of largest size. A site's number counts its element's sites in the structure's order.", "Spin–orbit coupling is left out, which can move the gradients at and beside Te. In our tests it moved some heavy elements' by next to nothing, and Bi's in Bi₂Se₃ by over half."], "caution": "Some of these results are doubtful; see the notes after them.", "values": {"sites": {"Ag": {"Vzz_1e21_V_per_m2": 1.86, "asymmetry": 0.0, "Vzz_axis": "along c"}, "Te1": {"Vzz_1e21_V_per_m2": 10.2, "asymmetry": 0.0}, "Te2": {"Vzz_1e21_V_per_m2": 8.29, "asymmetry": 0.0}, "Se": {"Vzz_1e21_V_per_m2": 2.67, "asymmetry": 0.0}}}, "structure": {"cell": {"a": 4.167, "c": 20.316}, "sites": [["Ag", "3a", 0, 0, 0], ["Te", "3a", 0, 0, 0.2511], ["Te", "3a", 0, 0, 0.4899], ["Se", "3a", 0, 0, 0.7326]], "relaxed_in": "r²SCAN+rVV10", "starting_structure": "a calculated one from the Alexandria database"}, "ground_state": {"method": "r²SCAN+rVV10", "program": "dft", "energy_above_hull_meV_per_atom": 98, "magnetic_order": "none"}, "notes_on_the_results": {"notes": ["By Löwdin's projections, Ag's d orbitals hold 9.80 electrons, and dxy + dx²−y² − (dxz + dyz)/2 − dz² is −0.01, with z along the axis of Vzz. These counts move charge from anions to cations, so they compare only between sites with like neighbours, and to about 0.03 electron. A positive imbalance makes Vzz more positive, but uneven p orbitals, which aren't counted, often outweigh it.", "At Te1, Te2 and Se, a coarser mesh of k-points may change the gradient by up to a quarter, or by 0.04 × 10²¹ V/m² where it is small.", "The remaining notes are on the crystal's structure and ground state.", "Another structure of this formula, one from Alexandria in space group I4mm, lies 59 meV per atom below the crystal."]}, "run_times": {"this_property": ["r²SCAN+rVV10 single point with electric field gradients, 2 runs (4 atoms): 19 s (4,000 k-points) and 58 s (10,976 k-points) on 16 vCPUs (Intel Xeon).", "r²SCAN+rVV10 single point (4 atoms, 2,048 k-points): 60 s on 4 vCPUs (Intel Xeon).", "Together these used 25 vCPU-minutes."]}}